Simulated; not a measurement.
{"formula": "FeWO4", "space_group": "P2/c", "property": "phonon spectrum", "method": {"name": "harmonic phonons by finite displacements in r²SCAN+U", "program": "Our DFT code for the forces and phonopy 4.13 for the interpolation, with our own scripts for the force constants and sums", "known_error": "In our tests of r²SCAN, 11 of 136 crystals with a measured structure had an imaginary mode, and in 7 crystals whose lowest mode was at 20i to 73i cm⁻¹, VASP's lay within 9 cm⁻¹ of it."}, "notes": ["The force constants are from frozen waves at 8 distinct wavevectors, on a superlattice that is at least 9 Å across.", "The LO–TO splitting is from Born charges and ε∞ found by perturbation theory in our DFT code with PBEsol+U, on the crystal as relaxed in PBEsol+U, with a U of 3.5 eV on Fe and 6.2 eV on W, so the longitudinal modes and the highest frequency are less sure than the rest.", "The optical frequencies at Γ are without the shift of the longitudinal modes.", "The zone's boundary is listed only where a wave doubles the cell.", "The dispersion's lines are in the reciprocal axes of the conventional cell, and run from Γ up to the wave that doubles the primitive cell. A point with * is interpolated, which is least sure for the lowest branches, and can make a real mode imaginary. At ζ = 0 the longitudinal modes have their shift for that direction. On a superlattice under 10 Å across, a low mode with * can be off by half or more, as one was in our test of HfVGe.", "A negative frequency is an imaginary one.", "Wavevectors q are in the reciprocal axes of the conventional cell.", "The values leave out spin–orbit coupling.", "The remaining notes are on the crystal's structure and ground state.", "In our tests on oxides, the gap in r²SCAN with a U missed measured ones by 0.5 eV on average, and was about as often too wide as too narrow.", "r²SCAN+U can choose the wrong magnetic order, or give one to a crystal that really has none."], "caution": "Some of these results are doubtful; see the notes after them.", "values": {"has_imaginary_modes": null, "most_imaginary_frequency_cm-1": null, "most_imaginary_at": null, "highest_frequency_cm-1": null, "optical_frequencies_at_gamma_cm-1": null, "highest_longitudinal_frequency_at_gamma_cm-1": null, "frequencies_at_zone_boundary_cm-1": null, "dispersion_cm-1": null, "density_of_states": null, "mean_frequency_cm-1": null, "zero_point_energy_meV_per_atom": null, "vibrational_entropy_J_per_K_mol_atoms": null, "isochoric_heat_capacity_J_per_K_mol_atoms": null}, "structure": {"cell": {"a": 4.763, "b": 5.686, "c": 4.995, "beta": 90.15}, "sites": [["Fe", "2e", 0, 0.1718, 0.25], ["W", "2f", 0.5, 0.6799, 0.25], ["O", "4g", 0.2456, 0.1247, 0.6069], ["O", "4g", 0.2888, 0.3911, 0.0652]], "relaxed_in": "r²SCAN+U (U = 2.5 eV on Fe and 3 eV on W)", "starting_structure": "a measured one from the Crystallography Open Database"}, "measured": ["The measured heat capacity is 19.1 J/(K·mol of atoms), at 298 K (quoted by the CRC Handbook of Chemistry and Physics, 2000).", "The measured standard entropy is 21.97 J/(K·mol of atoms), at 298 K (quoted by the CRC Handbook of Chemistry and Physics, 2000).", "The measured highest Raman-active phonon that isn't an LO mode is 875 cm⁻¹, by Raman scattering, on a natural single crystal (Diaz-Anichtchenko et al., Inorganic Chemistry, 2024).", "A measured heat capacity is at constant pressure, and so tends to lie above one at constant volume. It also includes any share of the spins and of the conduction electrons.", "A measured entropy includes any share of the spins and of the conduction electrons, and what expansion adds, which a value at a fixed volume leaves out.", "A measured frequency includes anharmonicity, which a harmonic one leaves out, and a mode that the measurement doesn't see can lie higher."], "ground_state": {"method": "r²SCAN+U", "program": "our DFT code", "energy_above_hull_meV_per_atom": 0, "magnetic_order": "antiferromagnetic"}, "notes_on_the_results": {"notes": ["There are imaginary modes at 8 of the 8 wavevectors that were calculated. The lowest calculated mode is 899i cm⁻¹ at q = (1/2, 1/2, 0). It has 91% of its kinetic energy on O. O moves furthest. So the crystal, as calculated, would distort at 0 K. But the noise in the force constants is put at 1.23 eV/Å², far above the usual. With a Hubbard U that can mean that the slightest shifts rearrange the electrons, so that the forces aren't proportional to them. The size of that frequency then means little.", "The sums over the modes don't count as values, since they need every mode to be real. With every imaginary mode, which is 5.0% of all, taken as a real one of the same size, the sums over the zone give a mean frequency of 376 cm⁻¹, a zero-point energy of 69.9 meV per atom, and at 298 K an entropy of 19.5 and a heat capacity of 18.6 J/(K·mol of atoms).", "With a Hubbard U, so large an imaginary mode, beside unusually noisy force constants, probably means that the electrons' calculated state is itself unstable, or nearly so, to an order of charges or orbitals that its cell or symmetry leaves out. It then doesn't show that the real crystal distorts. So none of its frequencies counts as a value.", "The forces are those of its calculated antiferromagnetic order at 0 K.", "The remaining notes are on the crystal's structure and ground state.", "The lowest calculated mixture of competing phases rests on the fitted energy of Fe, with which that metal's compounds are usually off by 0.1 eV for each of its atoms, and seldom by over 0.3. Alloys and other metal-rich compounds of Fe are left out in r²SCAN+U, and one of them might lower the mixture."]}, "run_times": {"this_property": ["Our DFT code, r²SCAN+U single point, 85 runs (spin-polarised): from 26 s (24 atoms, 96 k-points) to 14 min (48 atoms, 48 k-points) on 16 vCPUs (AMD EPYC), summing to 6.8 h.", "Our DFT code, PBEsol+U single point, 4 runs (24 atoms, spin-polarised): from 11 s to 21 s (both of those: 36 k-points) on 4 vCPUs (AMD EPYC), summing to 56 s.", "Our DFT code, PBEsol+U single point (24 atoms, 144 k-points, spin-polarised): 18 s on 16 vCPUs (AMD EPYC).", "Our DFT code, PBEsol+U search for the lowest filling of the orbitals, 2 runs (24 atoms, 12 k-points, spin-polarised, light settings): 6 to 90 s each on 4 vCPUs (AMD EPYC).", "Our DFT code, PBEsol+U relaxation (24 atoms, 36 k-points, spin-polarised, 7 steps): 16 s on 16 vCPUs (AMD EPYC).", "Our DFT code, PBEsol+U single point with band energies, 3 runs (24 atoms, 144 k-points, spin-polarised): from 25 s (bands at 10 k-points) to 37 s (bands at 94 k-points) on 16 vCPUs (AMD EPYC), summing to 89 s.", "Our DFT code, PBEsol+U DFPT permittivity and Born charges with their ground state (24 atoms, 75 k-points, 144-point k-mesh for the field's response in a reduced basis, spin-polarised): 7.0 min on 16 vCPUs (AMD EPYC).", "phonopy, phonon spectrum and thermal properties from given force constants (12 atoms): 4 s on 4 vCPUs (AMD EPYC).", "phonopy, phonon density of states from given force constants (12 atoms): 3 s on 4 vCPUs (AMD EPYC).", "phonopy, phonon dispersion from given force constants (12 atoms): 2 s on 4 vCPUs (AMD EPYC).", "Together these used 112 vCPU-hours."]}}